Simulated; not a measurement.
{"formula": "CsNiScS3", "space_group": "P2_1/m", "property": "relaxed structure and formation energy", "method": {"name": "r²SCAN+rVV10", "program": "dft"}, "notes": ["A learned potential took the relaxation's first steps, and DFT finished it. No distortion of lower symmetry was looked for, except any that an order of spins or orbitals brings, so the crystal may be unstable against one.", "The hull is built from a list of measured and predicted phases of these elements, in the same method. Most of those were relaxed by a learned potential and then loosely by DFT, which in a few left the potential's cell as it was.", "In our tests the cohesive energies of 22 transition metals missed by 0.4 eV per atom on average, and a compound carries its elements' errors in proportion.", "The states at the Fermi level are averaged over about 0.1 eV.", "A label such as S1 counts that element's sites, in the structure's order.", "Our list of phases has no other structure of this formula, so none was compared.", "Without a U, r²SCAN+rVV10 can turn an insulating sulfide or selenide with moments into a metal, as r²SCAN did GaV₄S₈ in our tests, though most such metals had no gap in HSE06 either.", "r²SCAN+rVV10 can give a metal moments that are too large, or that the real one lacks, and can choose the wrong order."], "caution": "Some of these results are doubtful; see the notes after them.", "structure": {"cell": {"a": 9.13, "b": 3.765, "c": 9.434, "beta": 113.84}, "sites": [["Cs", "2e", 0.2184, 0.25, 0.2468], ["Ni", "2e", 0.0784, 0.25, 0.5998], ["Sc", "2e", 0.6665, 0.25, 0.1354], ["S", "2e", 0.1341, 0.25, 0.854], ["S", "2e", 0.5182, 0.25, 0.8452], ["S", "2e", 0.815, 0.25, 0.4475]], "relaxed_in": "r²SCAN+rVV10", "before_relaxation": {"source": "a calculated one from the Alexandria database", "space_group": "P2_1/m", "cell": {"a": 9.19, "b": 3.814, "c": 9.579, "beta": 113.99}, "sites": [["Cs", "2e", 0.216, 0.25, 0.2442], ["Ni", "2e", 0.0779, 0.25, 0.5998], ["Sc", "2e", 0.6661, 0.25, 0.1349], ["S", "2e", 0.137, 0.25, 0.8536], ["S", "2e", 0.519, 0.25, 0.847], ["S", "2e", 0.8206, 0.25, 0.4451]]}}, "values": {"formation_energy_eV_per_atom": -1.481, "energy_above_hull_meV_per_atom": 62, "cohesive_energy_eV_per_atom": 4.67, "band_gap_eV": 0.0, "states_at_fermi_level_per_eV_per_atom": 0.25, "unenhanced_sommerfeld_coefficient_mJ_per_K2_per_mol_of_atoms": 0.59, "density_g_per_cm3": 3.73, "volume_Å3_per_atom": 24.72, "magnetic_order": "antiferromagnetic", "kind_of_order_is_decided_in_this_method": false, "net_moment_μB_per_formula_unit": 0.0, "dimensions_of_bonding": 3, "is_polar": false, "nearest_neighbours_Å": {"Ni–S": 2.24, "Sc–S": 2.52, "Cs–S": 3.43}, "neighbours": {"Cs": "7 S at 3.43 to 3.56 Å", "Ni": "4 S (1 at 2.24 and 3 at 2.25 Å) and 2 Ni at 2.64 Å [NiS₄ tetrahedron, angles 106 to 114°]", "Sc": "6 S at 2.52 to 2.70 Å [ScS₆ octahedron, angles 86 to 96°]", "S1": "1 Ni at 2.24 Å, 2 Sc at 2.59 Å and 3 Cs (1 at 3.47 and 2 at 3.51 Å)", "S2": "3 Sc (1 at 2.52 and 2 at 2.58 Å) and 2 Cs at 3.43 Å", "S3": "3 Ni at 2.25 Å, 1 Sc at 2.70 Å and 2 Cs at 3.56 Å"}, "shortest_distances_of_other_pairs_Å": {"Ni–Sc": 3.24, "Sc–Sc": 3.61, "Cs–Cs": 3.77}, "lowest_mixture_of_other_formulas": [{"formula": "Cs2Ni3S4", "space_group": "Fmmm", "share_of_atoms": 0.5, "formation_energy_eV_per_atom": -0.908, "structure_is_from": "the Materials Project"}, {"formula": "CsSc3S5", "space_group": "Pnma", "share_of_atoms": 0.5, "formation_energy_eV_per_atom": -2.177, "structure_is_from": "OQMD"}], "energy_above_that_mixture_meV_per_atom": 62}, "notes_on_the_results": {"notes": ["Through its 4 S, Ni shares edges with 2 Ni and 2 Sc, and corners with 2 Ni (Ni–S–Ni 114°) and 1 Sc. Through its 6 S, Sc shares edges with 2 Ni and 4 Sc, and a corner with 1 Ni. That count leaves out Cs.", "The formation energy is relative to bcc Cs, ferromagnetic fcc Ni, hcp Sc (ferromagnetic in r²SCAN+rVV10, unlike the real metal; the moments lower that metal by about 40 meV per Sc atom) and orthorhombic S₈.", "The magnetic order is undecided, since the lowest states are too close to rank with confidence.", "Its electrons could fill whole bands, but these overlap the next by at least 0.92 eV."], "on_the_method": {"known_error": "On compounds with a large volume per atom in our tests, it missed measured formation enthalpies by 0.06 eV per atom and volumes by 1.7% on average. Its competing phases and elements may have used any of our builds. Put on one zero, their energies agreed within 0.13 meV per atom in nine of ten, but about one magnetic run in fifty ended in another state."}}, "run_times": {"relaxation_and_ground_state": ["The learned potential PET-OMat, first guess at the structure, which DFT may not use (12 atoms): 12 s on 4 vCPUs (AMD EPYC).", "r²SCAN+rVV10 single point (12 atoms, 36 k-points, spin-polarised): 44 s on 4 vCPUs (Intel Xeon).", "r²SCAN+rVV10 single point, 18 runs: from 9 s (12 atoms, 168 k-points, light settings) to 1.9 min (24 atoms, 160 k-points, spin-polarised) on 16 vCPUs (Intel Xeon), summing to 13 min.", "r²SCAN+rVV10 relaxation, 4 runs (spin-polarised): from 46 s (12 atoms, 140 k-points, 8 steps) to 1.9 min (24 atoms, 160 k-points, 5 steps) on 16 vCPUs (Intel Xeon), summing to 5.2 min.", "r²SCAN+rVV10 single point with band energies (24 atoms, 160 k-points, bands at 140 k-points, spin-polarised): 95 s on 16 vCPUs (Intel Xeon).", "Together these used 5.2 vCPU-hours."]}}